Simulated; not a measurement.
{"formula": "CsAu", "space_group": "Pm-3m", "property": "effective masses", "method": {"name": "r²SCAN without spin–orbit coupling or phonons, as the bare bands' conductivity masses, averaged over each edge's carriers at 300 K", "program": "The DFT code and BoltzTraP2 26.3.1", "known_error": "In our tests against HSE06 with spin–orbit coupling, r²SCAN's mean masses were 8% off for the electrons of 12 semiconductors and 13% off for the holes of nine, which were mostly too light."}, "notes": ["The distance to the next band is the least at one k-point, among the states within 0.1 eV of the edge.", "Spin–orbit coupling on its heavy atoms can change the masses markedly.", "The remaining notes are on the crystal's structure and ground state.", "A real form can lie above another if it is made at high pressure or temperature. DFT can also misrank two forms, as r²SCAN puts rutile above anatase, and hcp Co above bcc.", "In an intermetallic compound, boride, carbide or silicide of a transition metal, the gap in r²SCAN can be too wide as well as too narrow."], "caution": "The crystal's structure or ground state is in some doubt; see the notes after the results.", "values": {"electron_mass_mₑ": 0.27, "electron_density_of_states_mass_mₑ": 0.63, "effective_density_of_conduction_states_at_300_K_per_cm3": 1.3e+19, "conduction_bottom_at": "X", "distance_to_the_next_conduction_band_eV": 2.93, "hole_mass_mₑ": 0.24, "hole_density_of_states_mass_mₑ": 0.22, "effective_density_of_valence_states_at_300_K_per_cm3": 2.6e+18, "valence_top_at": "R", "distance_to_the_next_valence_band_eV": 1.85}, "structure": {"cell": {"a": 4.274}, "sites": [["Cs", "1a", 0, 0, 0], ["Au", "1b", 0.5, 0.5, 0.5]], "relaxed_in": "r²SCAN", "starting_structure": "a measured one from the Crystallography Open Database"}, "ground_state": {"method": "r²SCAN", "program": "dft", "energy_above_hull_meV_per_atom": 6, "magnetic_order": "none"}, "notes_on_the_results": {"notes": ["The remaining notes are on the crystal's structure and ground state.", "The crystal lies 6 meV per atom above another structure of this formula, one from Alexandria in space group Cmcm."]}, "run_times": {"this_property": ["r²SCAN single point with band energies, 6 runs (2 atoms, 108 k-points): from 5 s (bands at 40 k-points) to 21 s (bands at 320 k-points) on 4 vCPUs, summing to 59 s.", "BoltzTraP2, band interpolation and Boltzmann transport (2 atoms, 2 bands, 272 irreducible k-points): 16 s on 4 vCPUs (AMD EPYC).", "Together these used 5.0 vCPU-minutes."]}}